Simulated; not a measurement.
{"formula": "(HBr)2(Se2Br2)", "space_group": "P1", "property": "spin–orbit splittings at the band edges", "method": {"name": "r²SCAN with spin–orbit coupling", "program": "dft", "known_error": "In our tests on 11 semiconductors with no atom heavier than tellurium, r²SCAN's split-off energies were typically 5% under the measured ones (in Carrier and Wei, arXiv:cond-mat/0403409), while its gaps are usually too narrow, and its spin splittings have had only one test against measurement (Sakano et al., arXiv:1205.3005)."}, "notes": ["The bands, and so the gap, were made self-consistent with spin–orbit coupling, with no atom moved.", "Coordinates of k are in the reciprocal axes of the conventional cell."], "caution": "The crystal's structure or ground state is in some doubt; see the notes after the results.", "structure": {"cell": {"a": 3.943, "b": 6.884, "c": 8.857, "alpha": 89.83, "beta": 104.92, "gamma": 103.53}, "sites": [["H", "1a", 0, 0, 0], ["H", "1a", 0.45, 0.2505, 0.9012], ["Se", "1a", 0.3667, 0.7579, 0.3001], ["Se", "1a", 0.8952, 0.5024, 0.3245], ["Br", "1a", 0.0318, 0.9544, 0.8457], ["Br", "1a", 0.7261, 0.4372, 0.9473], ["Br", "1a", 0.9487, 0.4793, 0.5946], ["Br", "1a", 1.1277, 0.0635, 0.2797]], "relaxed_in": "r²SCAN+rVV10", "starting_structure": "a calculated one from the Alexandria database"}, "values": {"r²SCAN_gap_without_the_coupling_eV": 1.55, "r²SCAN_gap_with_the_coupling_eV": 1.47, "valence_top_at": "near k = (−0.14, 0.18, 0.22)", "conduction_bottom_at": "near k = (−0.09, 0.21, 0.46)", "valence_spin_splitting_meV": 75, "conduction_spin_splitting_meV": 63}, "ground_state": {"method": "r²SCAN+rVV10", "program": "dft", "energy_above_hull_meV_per_atom": 28, "magnetic_order": "none"}, "notes_on_the_results": {"notes": ["Without the coupling, neither edge is a threefold level that lies clear of the other bands, so no split-off energy is given.", "Spins at the valence edge: the band's two branches lie 75 meV apart, with their spins roughly along [3 1 3]. The edge is a valley away from the k-points at which time reversal makes them meet, so it has no linear coefficient. Of such points the band comes nearest to the edge at the zone-boundary point k = (0, 0.5, 0), 134 meV lower, near which its branches part by 2αk, with α of 0.16 eV Å roughly along [3 1 0], 0.06 roughly along [1 3 2], and next to nothing at right angles to both.", "Spins at the conduction edge: the band's two branches lie 63 meV apart, with their spins roughly along [2 0 3]. The edge is a valley away from the k-points at which time reversal makes them meet, so it has no linear coefficient. Of such points the band comes nearest to the edge at the zone-boundary point k = (0, 0.5, −0.5), 164 meV higher, near which its branches part by 2αk, with α of 0.25 eV Å roughly along [1 0 0] and next to nothing across it.", "The remaining notes are on the crystal's structure and ground state.", "The crystal's relaxation moved far from the starting structure.", "In our tests on crystals of molecules, so narrow a gap in r²SCAN+rVV10 was typically 25 to 40% narrower than HSE06's, which may itself be too narrow."]}, "run_times": {"this_property": ["r²SCAN single point (8 atoms, 48 k-points): 19 s on 4 vCPUs (Intel Xeon).", "r²SCAN single point (8 atoms, 192 k-points): 17 s on 16 vCPUs (Intel Xeon).", "r²SCAN single point with band energies (8 atoms, 48 k-points, bands at 171 k-points): 12 s on 16 vCPUs (Intel Xeon).", "r²SCAN single point with band energies, 5 runs (8 atoms, 48 k-points): from 19 s (bands at 75 k-points) to 30 s (bands at 45 k-points) on 4 vCPUs (Intel Xeon), summing to 1.9 min.", "r²SCAN+SOC single point with band energies (8 atoms, 48 k-points, with a search for the band edges over many further k-points): 93 s on 16 vCPUs (Intel Xeon).", "Together these used 41 vCPU-minutes."]}}